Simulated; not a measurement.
{"formula": "Na2Cd3Br8", "space_group": "C2/m", "property": "lattice thermal conductivity", "of": {"temperature_K": 600}, "method": {"name": "the phonons' Boltzmann equation with three-phonon, four-phonon and isotope scattering, and wave-like tunnelling between branches, on forces from r²SCAN+rVV10", "program": "The DFT code, phono3py 4.13 and FourPhonon 1.3, with our own scripts for the force constants", "known_error": "In our tests near 300 K, some in PBEsol, crystals that were too anharmonic for this method or had imaginary modes came out at 0.3 to 4 times the measured value."}, "notes": ["The crystal is taken as perfectly ordered, and any mixing of its elements on one kind of site, as in a solid solution, would usually lower the conductivity, and greatly if their masses differ widely.", "An element's sites are numbered in the order in which the structure lists them.", "Wavevectors q are in the reciprocal axes of the conventional cell.", "The remaining notes are on the crystal's structure and ground state.", "The gap of a halide in r²SCAN+rVV10 is typically 25 to 35% too narrow, by our tests."], "caution": "Some of these results are doubtful; see the notes after them.", "structure": {"cell": {"a": 13.271, "b": 8.131, "c": 6.944, "beta": 91.53}, "sites": [["Na", "4i", 0.2743, 0, 0.9815], ["Cd", "2a", 0, 0, 0], ["Cd", "4h", 0, 0.2572, 0.5], ["Br", "4i", 0.117, 0, 0.3379], ["Br", "4i", 0.3784, 0, 0.6312], ["Br", "8j", 0.1208, 0.2348, 0.8344]], "relaxed_in": "r²SCAN+rVV10", "starting_structure": "a calculated one from the Alexandria database"}, "values": {"conductivity_W_per_m_K": null}, "ground_state": {"method": "r²SCAN+rVV10", "program": "dft", "energy_above_hull_meV_per_atom": 30, "magnetic_order": "none"}, "notes_on_the_results": {"notes": ["The conductivity isn't settled, since in displacements as large as thermal motion's at 600 K the cubic forces are 40.4% of the harmonic ones, and we trust force constants of the lattice at rest only up to 30%. The fitted force constants give no imaginary phonon.", "Its phonons' widths are on average 18.1% of their frequencies, counting none as over 100%, where we trust this perturbation theory only up to 8%. Without four-phonon scattering, whose calculated rates are unsure once they are so high, the mean width would be 11.7%. The solution itself came to 0.40 W/(m K), as a mean over directions. That and the figures below may be far off, and count as no values. In our tests, crystals that were too anharmonic mostly came out at 0.4 to 0.9 times their measured conductivities, but CuI at 4 times. The force constants were fitted to the forces in 108 randomly displaced supercells, with Born charges found by perturbation theory with r²SCAN.", "By direction, the solution came to 0.31 W/(m K) along a, 0.43 along b and 0.45 along c, and its principal values are 0.29, 0.43 and 0.47. The lowest lies 20° from a.", "The heat capacity is 1.43 MJ/(m³ K). In displacements as large as classical thermal motion's, the cubic forces are 40% of the harmonic ones. The strongest bonds set that figure, which says little of a loosely held atom. Over all the modes, most of which carry little heat, the phonons' widths are on average 18.1% of their frequencies, and would be 11.7% without four-phonon scattering. Four-phonon collisions make 31% of the scattering of those that carry the heat.", "Half of the heat is carried by phonons below 22 cm⁻¹, and nine tenths below 70, in a spectrum that reaches 200. Half is carried by free paths of over 5.4 nm, in modes that hold 0.70% of the heat capacity. Half is carried by phonons that are faster than 1.3 km/s, and half by those that live longer than 3.5 ps. These medians follow whichever modes still carry the heat, so more scattering can raise them.", "By frequency, in steps of 20 cm⁻¹ from zero, the shares of the heat are 42, 36, 9, 5, 3 and 1%, with 4% above 120. By branch, counted from the lowest at each wavevector, the first 6 carry 20, 28, 27, 3, 2 and 2%, and the other 33 together 18%.", "These are the 8 modes with the largest shares of the heat on this mesh of 630 wavevectors, each with its number of equivalent wavevectors, its frequency, speed and lifetime, and their joint share: branch 3 at q = (0, 1/7, 0), ×2, 18 cm⁻¹, 2.9 km/s, 11 ps, 3.7%; branch 3 at q = (1/5, 1/7, 0), ×4, 21 cm⁻¹, 2.8 km/s, 6.3 ps, 3.0%; branch 3 at q = (1/5, 0, 0), ×2, 13 cm⁻¹, 2.7 km/s, 12 ps, 2.8%; branch 3 at q = (0, 0, 1/9), ×2, 16 cm⁻¹, 2.9 km/s, 8.8 ps, 2.6%; branch 3 at q = (0, 1/7, 1/9), ×4, 24 cm⁻¹, 2.9 km/s, 4.8 ps, 2.6%; branch 1 at q = (1/5, 0, 0), ×2, 5 cm⁻¹, 1.3 km/s, 39 ps, 2.1%; branch 2 at q = (0, 0, 1/9), ×2, 8 cm⁻¹, 1.6 km/s, 22 ps, 2.0%; branch 2 at q = (1/5, 1/7, 0), ×4, 12 cm⁻¹, 1.5 km/s, 12 ps, 1.6%. The modes nearest Γ also stand for the longer waves that the mesh misses, so their shares, and those of the lowest frequencies, depend on the mesh. The four-phonon rates are sampled at random, so the lifetime and share of a mode that is scattered mostly that way can be far off.", "It would be 22% higher without four-phonon scattering, the same with one isotope of each element, and the same by relaxation times, which treat every collision as resisting the flow. Tunnelling between modes gives 54% of it, or 0.22 W/(m K), which is left out of the shares of the heat above. Our own correction for the longest sound waves, which phono3py's mesh samples poorly, gives 7% of the conductivity. In grains of 100 nm, whose walls scatter every phonon, it is 0.38 W/(m K), or 95% as much. That includes 0.22 W/(m K) of tunnelling, which was calculated again with the walls' scattering added to the modes' widths. Of the heat in those grains, tunnelling aside, half is carried below 24 cm⁻¹ and nine tenths below 75, and the lowest three branches carry 73%. With tunnelling, the conductivity within such a grain is 0.29 W/(m K) along a, 0.41 along b and 0.43 along c. Tunnelling isn't calculated again for the mean values without four-phonon scattering and with one isotope of each element, but is held at 0.22 W/(m K).", "By the fitted force constants, the lowest optical mode at Γ is 39 cm⁻¹, with 59% of its kinetic energy on Cd (59% on Cd2) and 40% on Br (24% on Br2 and 14% on Br3); and the lowest mode of the waves that double the cell, at the zone-boundary point q = (1, 0, 0), is 19 cm⁻¹, moving the atoms mostly along c, with 62% of its kinetic energy on Br (31% on Br3 and 18% on Br1) and 34% on Cd (20% on Cd2 and 15% on Cd1). Under 40 cm⁻¹ the fit can be off by tens of cm⁻¹, and can hide a weak instability. A mode can be low because its atoms are heavy, so these shares needn't show which atom is held most loosely.", "At 600 K its phonons are strongly damped. Heat then also shifts their frequencies, which is left out, and can change the value by a third or more.", "A separate calculation of its harmonic spectrum, by frozen waves, found no imaginary mode at its own wavevectors.", "The remaining notes are on the crystal's structure and ground state.", "The crystal's relaxation moved far from the starting structure."]}, "run_times": {"this_property": ["Drawing of randomly displaced supercells: 2 s on 4 vCPUs (Intel Xeon).", "r²SCAN+rVV10 single point, 106 runs: from 4 s (65 atoms, 2 k-points) to 47 s (65 atoms, 2×2×2 k-mesh) on 16 vCPUs, summing to 26 min.", "r²SCAN+rVV10 single point, 6 runs (2 k-points): from 19 s (39 atoms) to 32 s (52 atoms) on 4 vCPUs (Intel Xeon), summing to 2.5 min.", "r²SCAN DFPT permittivity and Born charges with their ground state (13 atoms, 30 k-points, further k-points of its own for the field's response): 31 s on 16 vCPUs (Intel Xeon).", "phono3py and FourPhonon, phonon Boltzmann transport with three-phonon scattering and randomly sampled four-phonon processes, after a fit of force constants to given forces (13 atoms, 630 three-phonon q-points): 6.2 min on 16 vCPUs (AMD EPYC).", "Together these used 8.9 vCPU-hours."]}}